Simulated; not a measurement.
{"formula": "BaPtZnSn2", "space_group": "P4/nmm", "property": "orbital make-up of the electronic states", "method": {"name": "r²SCAN, with Löwdin's projections of the states", "program": "our DFT code", "known_error": "In our tests on 61 crystals, our DFT code and VASP agreed within 0.05 eV on a centre and 1 point on a share nine times in ten, but another choice of orbitals often changes a share by 10 to 60% of itself, and typically moves a centre by 0.1 eV, or by 0.3 for an early metal's d and 0.7 for a metal's p."}, "notes": ["Our DFT code projects the states on free atoms' orbitals, made orthogonal by Löwdin's method, and our own script averages over energy, so counts and shares are approximate.", "A shell's centre is the mean energy of the middle 80% of its filled states, over all its element's atoms, and its marks are the means around their 10% and 90% points. Its count includes its share of the bonds, so a formally empty shell has one too.", "In our tests against measurement (in arXiv:1505.05245 and arXiv:2007.11150), r²SCAN put the d states of Zn and Cd 1.6 to 3.2 eV too high.", "Energies are from the Fermi level, and states are counted down to −12 eV, or −17 for Ba 5p, Zn 3d, Sn 5s and Sn 5p. A shell may have gaps between its marks, so its centre is a mean and needn't be a level. Weight in a distant band can pull a mark far out, and the centre too.", "Densities of states are of both spins, and are converged to about 5%, except beside narrow peaks and in dips. Those at the Fermi level are averaged over about 0.1 eV, so beside a steep edge they take in its tail.", "The rest of the states lies in shells that aren't named, such as most elements' outer s, or in no orbital, as between the atoms. Most metals' empty p shells aren't projected on, so their neighbours' counts and shares take in part of that weight.", "The empty d shell of Ba is projected on for the shares, and not for the counts.", "The d shell of Ba is wide enough to take in part of the neighbours' states, so its weight at the Fermi level can be too high.", "These states are calculated without spin–orbit coupling, which would split Ba 5p, Pt 5d and Sn 5p."], "structure": {"origin_choice": 2, "cell": {"a": 4.729, "c": 11.114}, "sites": [["Ba", "2c", 0.25, 0.25, 0.2479], ["Pt", "2c", 0.25, 0.25, 0.6196], ["Zn", "2a", 0.75, 0.25, 0], ["Sn", "2b", 0.75, 0.25, 0.5], ["Sn", "2c", 0.25, 0.25, 0.8629]], "relaxed_in": "r²SCAN", "starting_structure": "a guess, made by putting other elements into another crystal's structure, and relaxing or resizing it with learned potentials"}, "values": {"filled_shells": {"Ba 5p": {"electrons_per_atom": 6.0, "centre_eV": -13.54, "lower_mark_eV": -13.7, "upper_mark_eV": -12.8}, "Pt 5d": {"electrons_per_atom": 9.1, "centre_eV": -3.43, "lower_mark_eV": -4.8, "upper_mark_eV": -1.9}, "Zn 3d": {"electrons_per_atom": 10.0, "centre_eV": -7.42, "lower_mark_eV": -7.7, "upper_mark_eV": -7.2}, "Sn 5s": {"electrons_per_atom": 1.6, "centre_eV": -7.45, "lower_mark_eV": -9.4, "upper_mark_eV": -2.6}, "Sn 5p": {"electrons_per_atom": 3.3, "centre_eV": -2.71, "lower_mark_eV": -6.3, "upper_mark_eV": -0.5}}, "states_at_the_fermi_level_per_eV_per_atom": 0.37, "mean_states_per_eV_per_atom_in_ranges_from_the_fermi_level": {"−1.5 to 0 eV": 0.5, "−0.3 to 0 eV": 0.37, "0 to 0.3 eV": 0.39, "0 to 1.5 eV": 0.29}, "shares_at_the_fermi_level_percent": {"Sn 5p": 47, "Ba 5d": 20, "Pt 5d": 13, "Sn 5s": 5, "the rest": 14}, "states_at_the_fermi_level_per_eV_per_atom_of_its_element": {"Ba 5d": 0.37, "Pt 5d": 0.25, "Zn 3d": 0.008, "Sn 5s": 0.047, "Sn 5p": 0.44}}, "ground_state": {"method": "r²SCAN", "program": "our DFT code", "energy_above_hull_meV_per_atom": 0, "magnetic_order": "none"}, "notes_on_the_results": {"notes": ["Within 1.5 eV of the Fermi level the density of states, per eV and atom and averaged over about 0.1 eV, is highest (0.64) at −1.10 eV. It stays above half of that from −2.63 to +0.78 eV, which reaches beyond those 1.5 eV. Within 1.5 eV of the Fermi level it is lowest (0.13) at +1.30 eV."]}, "run_times": {"this_property": ["Our DFT code, r²SCAN single point with density of states, 2 runs (10 atoms, 256 k-points, 1,176-point k-mesh for the density of states): 22 to 25 s each on 16 vCPUs (AMD EPYC).", "Of these, the runs added for the analysis of the shells (methods run: r²SCAN) used 5.9 vCPU-minutes.", "Of these, the runs added for the analysis of the Fermi level (methods run: r²SCAN) used 6.7 vCPU-minutes.", "A calculation may also rest on runs that weren't added for it."]}}